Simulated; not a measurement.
{"material": "P-6m2 MoP(10-10) on Pm-3m PrCd(110)", "family": "joints between two conductors", "design": {"substrate": "PrCd", "film": "MoP", "fit": 1}, "method": "One abrupt interface between two stoichiometric slabs in vacuum, at 0 K, with the film strained to the substrate. Indices are on the axes of each space group's standard setting. Each crystal was relaxed beforehand in r²SCAN+rVV10 in VASP. The learned potential PET-MAD ranked its faces and endings, and with D3 chose the arrangement, and but for magnetic metals and some other magnets set the film's thinning and inner displacements and each slab's far face, which DFT holds as they are. r²SCAN+rVV10 in our DFT code (PAW, 480 eV, dipole correction) relaxed up to 6 Å on each side of the interface, and the same atoms of each slab alone, for up to three pairs of endings. The values are those of the pair with the highest work of separation less the cost of its two cuts, which is the potential's less what the bare slabs gain in DFT.", "check_against_measurements": {"summary": "The works were compared with published values for 30 pairs. The 6 pairs of solid elements, whose values rest on estimated surface energies, were 0.27 J/m² off (root mean square), but the 24 of a metal on a carbide, nitride or boride, mostly measured as liquid drops and then raised by 28% (the median by which the solid metals' calculated surface energies exceed their liquids' measured surface tensions), were 1.3 J/m² too high on average, and their differences hardly beat predicting none (1.15 against 1.26 J/m²). The work functions of 41 faces, nearly all of elements, were 0.31 eV off, and 0.11 eV too low on average. Works between other compounds, and the distance, are unchecked. About a fifth of the library was added after this comparison: most of its magnets, ordered alloys and semimetals, every crystal of over 24 atoms, and those with Pr, Nd or a noble gas.", "properties": {"work of separation": {"bar": "missed, with an error in a change of 1.18 J/m², against a bar of 0.45 and 1.44 for predicting no change", "least_change_taken_as_resolved": "1.45 J/m²"}, "contact potential": {"bar": "missed, with an error in a change of 0.41 eV, against a bar of 0.30 and 0.82 for predicting no change", "least_change_taken_as_resolved": "0.45 eV"}}}, "warnings": ["The 4f electrons of Pr are held in the core, as for a trivalent atom, by pslibrary's PAW files with an added f projector that was set by agreement with VASP.", "Nothing tests how far the two crystals would react in time, or whether this interface could be grown. Other faces, endings or oxygen contents can give very different values."], "substrate": {"formula": "PrCd", "space_group": "Pm-3m", "lattice_lengths_A": [3.85, 3.85, 3.85], "face": "(110)", "cells_in_the_ending": 1, "outer_planes_before_relaxing": "PrCd, PrCd at 2.7 Å", "on_the_relaxed_bare_face": "each element's outermost atom lies at a depth of 0.0 Å for Pr and 0.1 Å for Cd", "bare_work_function_eV": 3.43}, "film": {"formula": "MoP", "space_group": "P-6m2", "lattice_lengths_A": [3.229, 3.229, 3.18], "face": "(10-10)", "cells_in_the_ending": 1, "outer_planes_before_relaxing": "P, Mo at 0.9 Å, P at 2.8 Å", "on_the_relaxed_bare_face": "each element's outermost atom lies at a depth of 0.0 Å for P and 1.0 Å for Mo", "note": "The lattice lengths are the unstrained crystal's, and the bare levels the strained film's.", "bare_work_function_eV": 5.43}, "fit": "6 cells of MoP(10-10) on 3 of PrCd(110), with [1-210] along [1-11], in 62.9 Å² and 90 atoms; the film is strained by +3.2% and −1.2% in the plane and −0.3% along its normal", "values": {"work_of_separation_J_per_m2": 2.86, "shortest_distance_across_A": 2.77, "contact_potential_eV": 2.0}, "standard_errors": {}, "definitions": {"work_of_separation_J_per_m2": "The energy to part the interface into two relaxed slabs, with the film still strained.", "shortest_distance_across_A": "The shortest distance between an atom of the substrate and one of the film.", "contact_potential_eV": "The film's work function less the substrate's, on the bare faces that join."}, "search": ["the learned potential PET-MAD, with D3's dispersion, relaxed 32 placings, and has a work of separation of 3.15 J/m² for this one", "PrCd ends, before relaxing and in one cell of its face, in PrCd, PrCd at 2.7 Å", "MoP ends, before relaxing and in one cell of its face, in P, Mo at 0.9 Å, P at 2.8 Å", "the potential has no spin, and was given La in place of Pr"], "other_endings": [], "bonding": "shortest distance across 2.77 Å (P–Cd, the film's atom first); contacts within 1.17 times their covalent radii and 0.7 Å of both atoms' shortest: P–Cd 6.4 per nm² at 2.77–2.89 Å, P–Pr 15.9 per nm² at 2.85–3.26 Å, Mo–Pr 3.2 per nm² at 3.13–3.14 Å, Mo–Cd 3.2 per nm² at 3.19–3.21 Å", "structure": {"cell_A": [[3.85, 5.444, 0.0], [-7.699, 5.444, 0.0], [0.0, 0.0, 38.4]], "symbols": "Pr Cd Pr Cd Pr Cd Pr Cd Pr Cd Pr Cd Pr Cd Pr Cd Pr Cd Pr Cd Pr Cd Pr Cd Pr Cd Pr Cd Pr Cd Mo P Mo P Mo P Mo P Mo P Mo P Mo P Mo P Mo P Mo P Mo P Mo P Mo P Mo P Mo P Mo P Mo P Mo P Mo P Mo P Mo P Mo P Mo P Mo P Mo P Mo P Mo P Mo P Mo P Mo P", "substrate_atoms": 30, "positions_from_the_learned_potential_A": [[-3.85, 5.44, 6.53], [-1.92, 8.17, 6.79], [-3.85, 8.16, 9.48], [-1.92, 5.45, 9.2], [-3.85, 5.44, 12.18], [-1.92, 8.17, 12.18], [-3.86, 8.22, 14.96], [-1.95, 5.33, 14.84], [-3.77, 5.52, 17.6], [-1.81, 8.25, 17.76], [-3.85, 10.89, 6.53], [-5.77, 8.17, 6.79], [-0.0, 2.72, 9.48], [-5.77, 5.45, 9.2], [0.0, 0.0, 12.18], [1.92, 2.72, 12.18], [-0.03, 2.67, 14.97], [-5.77, 5.44, 14.89], [-7.61, 5.54, 17.93], [-5.63, 8.21, 17.82], [0.0, 5.44, 6.53], [-1.92, 2.72, 6.79], [-0.0, 8.16, 9.48], [1.93, 5.45, 9.2], [0.0, 5.44, 12.18], [-1.92, 2.72, 12.18], [-0.11, 8.04, 14.97], [1.89, 5.42, 15.03], [-0.14, 5.22, 17.91], [-2.16, 2.59, 17.73], [-5.55, 8.44, 31.87], [-0.09, 2.55, 31.21], [-6.51, 7.09, 29.29], [-1.05, 1.19, 28.38], [-5.54, 8.45, 26.51], [-0.09, 2.55, 25.59], [-6.5, 7.08, 23.74], [-1.06, 1.2, 22.84], [-7.47, 5.74, 21.04], [-0.09, 2.57, 19.92], [-7.47, 5.72, 31.87], [1.83, 5.27, 31.21], [-4.58, 9.81, 29.29], [0.87, 3.91, 28.38], [-7.47, 5.73, 26.51], [1.84, 5.27, 25.59], [-4.57, 9.81, 23.74], [0.88, 3.9, 22.86], [-5.55, 8.45, 21.02], [1.86, 5.25, 20.03], [-0.41, 4.82, 31.87], [-2.66, 4.36, 31.21], [-1.38, 3.46, 29.29], [-3.62, 3.0, 28.38], [-0.41, 4.82, 26.51], [-2.66, 4.37, 25.59], [-1.38, 3.46, 23.74], [-3.63, 3.01, 22.78], [-2.33, 2.08, 20.97], [-2.57, 4.35, 19.93], [-2.34, 2.09, 31.87], [-0.73, 7.08, 31.21], [0.55, 6.18, 29.29], [-1.7, 5.73, 28.38], [-2.34, 2.1, 26.51], [-0.73, 7.09, 25.59], [0.54, 6.18, 23.73], [-1.71, 5.74, 22.82], [-0.39, 4.81, 21.04], [-0.74, 7.08, 20.0], [-2.98, 6.63, 31.87], [-5.23, 6.18, 31.21], [-3.94, 5.27, 29.29], [-6.19, 4.82, 28.38], [-2.98, 6.63, 26.51], [-5.22, 6.18, 25.59], [-3.94, 5.27, 23.72], [-6.16, 4.8, 22.81], [-4.89, 3.93, 20.91], [-5.29, 6.21, 19.95], [-4.9, 3.91, 31.87], [-3.3, 8.9, 31.21], [-2.02, 7.99, 29.29], [-4.26, 7.54, 28.38], [-4.9, 3.91, 26.51], [-3.3, 8.9, 25.59], [-2.01, 7.99, 23.73], [-4.25, 7.53, 22.82], [-3.0, 6.61, 20.96], [-3.32, 8.9, 19.98]], "relaxed_positions_A": [[-3.85, 5.44, 6.53], [-1.92, 8.17, 6.79], [-3.85, 8.16, 9.48], [-1.92, 5.45, 9.2], [-3.85, 5.44, 12.18], [-1.92, 8.17, 12.18], [-3.86, 8.15, 14.91], [-1.89, 5.39, 14.81], [-3.88, 5.35, 17.5], [-1.94, 8.08, 17.65], [-3.85, 10.89, 6.53], [-5.77, 8.17, 6.79], [-0.0, 2.72, 9.48], [-5.77, 5.45, 9.2], [0.0, 0.0, 12.18], [1.92, 2.72, 12.18], [-0.01, 2.66, 14.96], [-5.82, 5.39, 14.8], [-7.61, 5.5, 17.83], [-5.55, 8.21, 17.72], [0.0, 5.44, 6.53], [-1.92, 2.72, 6.79], [-0.0, 8.16, 9.48], [1.93, 5.45, 9.2], [0.0, 5.44, 12.18], [-1.92, 2.72, 12.18], [-0.01, 8.09, 14.91], [1.9, 5.39, 14.96], [-0.16, 5.19, 17.82], [-2.21, 2.48, 17.71], [-5.52, 8.48, 31.78], [-0.07, 2.59, 31.12], [-6.48, 7.12, 29.2], [-1.03, 1.23, 28.29], [-5.52, 8.49, 26.42], [-0.06, 2.59, 25.5], [-6.47, 7.13, 23.64], [-1.03, 1.24, 22.77], [-7.45, 5.79, 20.94], [-0.06, 2.6, 19.79], [-7.44, 5.76, 31.78], [1.86, 5.31, 31.12], [-4.56, 9.85, 29.2], [0.9, 3.95, 28.29], [-7.44, 5.76, 26.42], [1.86, 5.31, 25.5], [-4.55, 9.84, 23.64], [0.9, 3.95, 22.77], [-5.53, 8.49, 20.9], [1.87, 5.31, 19.91], [-0.39, 4.85, 31.78], [-2.63, 4.4, 31.12], [-1.35, 3.49, 29.2], [-3.59, 3.04, 28.29], [-0.38, 4.86, 26.42], [-2.63, 4.4, 25.5], [-1.35, 3.49, 23.64], [-3.6, 3.05, 22.71], [-2.29, 2.14, 20.89], [-2.55, 4.38, 19.83], [-2.31, 2.13, 31.78], [-0.71, 7.12, 31.12], [0.58, 6.22, 29.2], [-1.67, 5.77, 28.29], [-2.31, 2.14, 26.42], [-0.7, 7.13, 25.5], [0.58, 6.23, 23.64], [-1.68, 5.77, 22.73], [-0.36, 4.84, 20.94], [-0.68, 7.1, 19.91], [-2.95, 6.67, 31.78], [-5.2, 6.22, 31.12], [-3.91, 5.31, 29.2], [-6.16, 4.86, 28.29], [-2.95, 6.67, 26.42], [-5.19, 6.22, 25.5], [-3.91, 5.31, 23.62], [-6.14, 4.85, 22.73], [-4.85, 3.98, 20.84], [-5.26, 6.25, 19.83], [-4.88, 3.95, 31.78], [-3.27, 8.94, 31.12], [-1.99, 8.03, 29.2], [-4.23, 7.58, 28.29], [-4.87, 3.95, 26.42], [-3.27, 8.94, 25.5], [-1.99, 8.03, 23.64], [-4.22, 7.57, 22.71], [-2.97, 6.64, 20.84], [-3.3, 8.97, 19.9]], "largest_force_eV_per_A": 0.024}, "run_times": ["structure search with the learned potential PET-MAD and D3 (90 atoms): 89 s on 16 vCPUs (AMD EPYC).", "r²SCAN+rVV10 relaxation of a slab in our DFT code, 3 runs (30 to 90 atoms): 85 to 398 s each on 16 vCPUs (Intel Xeon).", "r²SCAN+rVV10 single point of a slab in our DFT code, 3 runs (30 to 90 atoms): 69 to 173 s each on 16 vCPUs (AMD EPYC, Intel Xeon)."]}